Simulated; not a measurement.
{"formula": "GdTa3O9", "space_group": "C2/m", "property": "band gap and magnetic moments under pressure", "method": {"name": "r²SCAN, from cells of slightly less and more volume with the shape and atoms relaxed, at 0 K", "program": "dft", "known_error": "In our tests of r²SCAN on nine mostly stiff crystals without moments, the gap's dE/d ln V was on average 1.0 eV from the measured one and its dE/dP 7 meV per GPa, though a soft crystal's error per GPa can be many times that, and those tests say nothing of a magnet's slopes."}, "notes": ["The slopes leave out spin–orbit coupling, which can change them.", "The remaining notes are on the crystal's structure and ground state.", "The gap in r²SCAN is typically 20 to 30% too narrow, by our tests.", "r²SCAN can choose the wrong magnetic order, or give one to a crystal that really has none."], "caution": "The crystal's structure or ground state is in some doubt; see the notes after the results.", "values": {"gap_slope_with_pressure_meV_per_GPa": 14.6, "gap_slope_with_log_volume_eV": -2.9, "least_direct_gap_slope_with_log_volume_eV": -3.08, "log_moment_slope_with_log_volume": 0.02, "hydrostatic_bulk_modulus_GPa": 198}, "structure": {"cell": {"a": 12.458, "b": 7.551, "c": 6.496, "beta": 94.52}, "sites": [["Gd", "4i", 0.2324, 0, 0.5532], ["Ta", "4e", 0.25, 0.25, 0], ["Ta", "8j", 0.034, 0.2478, 0.2634], ["O", "4i", 0.0417, 0, 0.211], ["O", "4i", 0.2274, 0, 0.9182], ["O", "4i", 0.4265, 0, 0.689], ["O", "8j", 0.0901, 0.214, 0.5697], ["O", "8j", 0.0917, 0.2895, 0.953], ["O", "8j", 0.2086, 0.2129, 0.2823]], "relaxed_in": "r²SCAN", "starting_structure": "a calculated one from the Alexandria database"}, "ground_state": {"method": "r²SCAN", "program": "dft", "energy_above_hull_meV_per_atom": 14, "band_gap_eV": 3.0, "band_gap_with_spin_orbit_eV": 2.98, "magnetic_order": "antiferromagnetic"}, "notes_on_the_results": {"notes": ["With 2% less and more volume (steps of 0.02 in ln V), and the shape and atoms relaxed, in the same magnetic order, the pressure changes by +4.12 and −3.81 GPa, which is a bulk modulus of 198 GPa. Each 1% of volume changes a by 0.34%, b by 0.34% and c by 0.31%, and the angles too.", "The r²SCAN gap changes by +60 meV when squeezed and by −56 meV when stretched, so dE/d ln V is −2.90 eV and dE/dP is 14.6 meV per GPa.", "The least direct gap changes by +63 meV when squeezed and by −60 meV when stretched, so its dE/d ln V is −3.08 eV and its dE/dP is 15.6 meV per GPa.", "The integral of the spin density's size, which is 0.54 μB per atom, changes by −0.03% when squeezed and by +0.03% when stretched, so d ln m/d ln V is 0.02.", "The remaining notes are on the crystal's structure and ground state.", "The crystal lies 14 meV per atom above another structure of this formula, one from the Materials Project in space group P2_1/m."]}, "run_times": {"this_property": ["r²SCAN relaxation in a fixed cell, 7 runs (26 atoms, 120 k-points, spin-polarised): from 81 s (3 steps) to 2.9 min (6 steps) on 16 vCPUs (AMD EPYC), summing to 12 min.", "r²SCAN single point with band energies, 3 runs (26 atoms, 120 k-points, bands at 51 k-points, spin-polarised): 48 to 58 s each on 16 vCPUs (AMD EPYC), summing to 2.6 min.", "Together these used 3.9 vCPU-hours."]}}